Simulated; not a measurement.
{"fragment": "CH3OH", "formula": "CH4O", "face": "C54-TiSi₂(111)", "about": "Part of a network of reactions for the thermal atomic layer deposition of TiSi2 on itself. The slab was cut from the crystal at rev-vdW-DF2's lattice (a = 4.805, b = 8.267, c = 8.541 Å), and is 6.9 Å thick, with its lowest 42% of atoms held and Si outermost. In rev-vdW-DF2 it had the lowest surface energy of 26 endings of 9 low-index faces that aren't polar, each in its smallest cell, at chemical potentials midway between those of the film's equilibria with its two neighbouring solids. In rev-vdW-DF2's tests of this slab with Cl, CO and an adatom, a finer k-mesh than the energies' moved an energy of adsorption by up to 0.01 eV (1.1%), a wider cell (where the site was the same) by 0.006 eV (0.5%), and more held layers by 0.04 eV (3.5%), where the percentages are of those energies' mean size. The film is taken to be this form of the crystal, though it may grow in another, or be amorphous.", "method": "Plane-wave PAW DFT. rev-vdW-DF2 made the structures and vibrations, from starts that learned potentials proposed, and r²SCAN+rVV10, optB88-vdW and RPBE are single points on those structures. optB88-vdW is close kin to rev-vdW-DF2, so their agreement shows little, and RPBE has no dispersion, so it binds large fragments too weakly. A star marks what is adsorbed. Each fragment is alone in its cell on a clean face, where a film that grows is crowded and rough. Energies are electronic, with no zero-point energy unless they say so. The slab is Ti24Si48, with its lowest 30 atoms held, in a cell of 1.36 nm² by 25 Å, with a dipole correction. Its k-mesh is 2×2 shifted for structures and 3×3 for energies, which are extrapolated from a Gaussian smearing of 0.2 eV. Each energy had a search for lower electronic states. rev-vdW-DF2's also tested for a magnet, and the other methods have spin only where it found one. Free molecules and solids were relaxed in rev-vdW-DF2 too, in cells and meshes of their own, and each method has one cutoff for them and the slab. Atoms count as bonded within 1.22 times the sum of their covalent radii plus 0.1 Å, and hollows of different stacking aren't told apart. Wavenumbers are with the slab held still, so by the reduced mass the stretch of a bond to one of its atoms is too low, by up to about half where that atom is much the lighter.", "search": "The learned potential PET-MAD relaxed 40 starts, which were made by docking it at random sites. It then tried 16 changes to the lowest. Another learned potential relaxed 96 more starts. DFT relaxed 5 of the proposed structures.", "known_errors": ["Against 9 binding energies of H, O and small molecules on Ru, Rh and Ir, derived from measurements, the mean absolute error was 0.33 eV (29% of the mean size) in rev-vdW-DF2, 0.49 (43%) in r²SCAN+rVV10, 0.33 (29%) in optB88-vdW and 0.29 (25%) in RPBE. In rev-vdW-DF2, all of them were too strong. RPBE's error is mostly that of NH₃ and two alkanes, which it binds too weakly or not at all. In rev-vdW-DF2, 7 differences between them of over 0.2 eV (0.61 on average) were 25% off, and 100% had the right sign. So rev-vdW-DF2 missed our pass mark (0.2 eV and 25%, with differences under 50% off and 85% right in sign). Trends between faces are barely tested. No measured case had a halogen, a precursor or a large ligand, or was on Mo or a compound.", "A random 75 early fragments were searched again, about three times as hard and from another seed. In rev-vdW-DF2 that found a state over 0.1 eV lower (3% of a mean formation energy) in 6 of them, by at most 0.8 eV. The larger ones among them had had about 50 to 65 starts on PET-MAD, where later ones have 112."], "adsorption_energy_eV": {"reaction": "CH3OH(g) → CH3OH*", "rev-vdW-DF2": -0.48, "r²SCAN+rVV10": -0.56, "optB88-vdW": -0.51, "RPBE": 0.09, "range": "0.65 eV, 159% of their mean size (0.08 eV without RPBE)", "signs": "differ, but only by RPBE's"}, "formation_energy_eV": {"reaction": "CH4(g) + H2O(g) → CH3OH* + H2(g)", "rev-vdW-DF2": 0.69, "r²SCAN+rVV10": 0.72, "optB88-vdW": 0.65, "RPBE": 1.38, "range": "0.73 eV, 85% of their mean size (0.07 eV without RPBE)", "signs": "agree"}, "desorption": {"about": "Whole, by detailed balance with an ideal gas, assuming that every collision sticks with no barrier, on 15 sites a nm². It may react sooner. The adsorbate's atoms vibrate harmonically on a rigid slab, with imaginary modes and those under 50 cm⁻¹ raised to that, which understates the entropy of what is loosely bound.", "°C": [200, 300, 400], "rev-vdW-DF2_zero_point_change_on_adsorbing_eV": 0.05, "free_energy_of_adsorption_at_10_Pa_eV": {"rev-vdW-DF2": [0.73, 0.97, 1.2], "r²SCAN+rVV10": [0.65, 0.89, 1.12], "optB88-vdW": [0.7, 0.94, 1.18]}, "log10_rate_constant_per_s": {"rev-vdW-DF2": [11.9, 12.6, 13.1], "r²SCAN+rVV10": [11.1, 11.9, 12.5], "optB88-vdW": [11.7, 12.4, 12.9], "range": [0.8, 0.7, 0.6]}, "unbound_at_this_structure_or_too_weakly_bound_for_a_rate_in": ["RPBE"]}, "in_rev-vdW-DF2": {"bonded": "O to 1 Ti", "bonds_to_the_slab_Å": {"O5–Ti(s)": [2.36]}, "own_bonds_Å": {"C1–H2": 1.1, "C1–H3": 1.1, "C1–H4": 1.1, "C1–O5": 1.45, "O5–H6": 0.98}, "bader_charge_e": -0.03, "bader_charges_e": {"C1": 0.45, "H2": 0.02, "H3": 0.04, "H4": 0.02, "O5": -1.11, "H6": 0.56}, "work_function_eV": {"clean": 4.68, "with_it": 4.14}, "d_band_centre_of_the_bonded_atoms_when_clean_eV": 1.13, "largest_move_of_a_slab_atom_Å": 0.17, "wavenumbers_cm-1": "71 88 131 154 187 234 426 963 1038 1127 1299 1408 1432 1441 2925 3004 3040 3586", "poses_and_their_eV_above_it_on_the_structures_mesh": [["O to 1 Ti", 0.0], ["O to 1 Ti", 0.03], ["O to 1 Si", 0.05], ["no bond to the slab", 0.09]], "structure_Å": "C1 0.00 0.00 2.50; H2 0.32 -0.33 3.49; H3 -1.02 -0.36 2.29; H4 0.01 1.10 2.43; O5 0.85 -0.59 1.49; H6 1.78 -0.31 1.65; Ti(s) 0.50 -0.39 -0.84"}, "run_times": ["a search for a fragment's poses with the learned potential PET-MAD (78 atoms): 182 s on 16 vCPUs (AMD EPYC).", "relaxations with a learned potential, and not DFT (78 atoms): 17 s on one shared H100.", "rev-vdW-DF2 relaxation of a slab, 6 runs (72 to 78 atoms): 25 to 714 s each on 16 vCPUs (AMD EPYC, Intel Xeon).", "rev-vdW-DF2 single point on a slab, with a search for lower electronic states, 3 runs (72 to 78 atoms): 14 to 272 s each on 16 vCPUs (AMD EPYC).", "r²SCAN+rVV10 single point on a slab, with a search for lower electronic states, 2 runs (72 to 78 atoms): 85 to 124 s each on 16 vCPUs (AMD EPYC).", "optB88-vdW single point on a slab, with a search for lower electronic states, 2 runs (72 to 78 atoms): 27 to 53 s each on 16 vCPUs (AMD EPYC, Intel Xeon).", "RPBE single point on a slab, with a search for lower electronic states, 2 runs (72 to 78 atoms): 19 to 200 s each on 16 vCPUs (AMD EPYC, Intel Xeon).", "rev-vdW-DF2 force constants of an adsorbate by finite differences in the DFT code (78 atoms): 366 s on 16 vCPUs (AMD EPYC)."]}